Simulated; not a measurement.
{"formula": "BaF2", "space_group": "Fm-3m", "property": "quasiparticle band gap", "method": {"name": "G₀W₀ from r²SCAN, without phonons or spin–orbit coupling, but for the values that name the coupling", "program": "dft", "known_error": "In our tests on 11 crystals to which it gave over 7 eV, G₀W₀ from r²SCAN missed the measured band gap by 0.45 eV on average and by up to 0.9, and was too wide in all five oxides and too narrow in three of four fluorides."}, "notes": ["For the gap with spin–orbit coupling, each band edge is moved as the coupling moves it in r²SCAN.", "Excitons absorb light below this gap: in our calculations on halides by 0.1 eV in a network with a narrow gap, as in PbI₂, and by 0.5 to 2.3 eV where the gap is wide or the complexes are separate, as in NaCl, LiF and Cs₂TiBr₆.", "The DFT code gives the quasiparticle levels, and our own scripts extrapolate them in plane waves and k-points and interpolate them onto a denser mesh of k-points.", "Coordinates of k are in the reciprocal axes of the conventional cell."], "values": {"band_gap_eV": 10.45, "gap_type": "indirect", "valence_top_at": "near k = (0.45, 0.45, 0)", "conduction_bottom_at": "Γ", "least_direct_gap_eV": 10.57, "least_direct_gap_at": "Γ", "numerical_error_eV": 0.08, "quasiparticle_weight_at_valence_top": 0.8, "quasiparticle_weight_at_conduction_bottom": 0.89, "gap_between_the_same_states_in_r²SCAN_eV": 7.41, "gap_between_the_same_states_with_bare_exchange_eV": 18.0, "band_gap_with_spin_orbit_eV": 10.44, "least_direct_gap_with_spin_orbit_eV": 10.52}, "measured": ["The measured band gap is 10.6 eV, at 298 K, by two-photon absorption, taken here to be of the form with space group Fm-3m (Tsujibayashi et al., Applied Physics Letters, 2002).", "Another published value of the band gap is 11 eV, at an unstated temperature, taken here to be of the form with space group Fm-3m (quoted by Foster et al., Physical Review B, 2009).", "The measured least direct gap is 11 eV, at an unstated temperature, from reflectance spectra (quoted by Cadelano and Cappellini, arXiv:1107.5962, 2011).", "A measured gap includes the effects of vibrations and of spin–orbit coupling, which usually narrow it, and an optical one is lower again by the exciton's binding. Where the gap is indirect, a value that isn't said to be direct or indirect may be the lowest direct gap.", "Measured: band gap 10.5 eV.", "Measured: smallest direct gap 11.0 eV (far-UV reflectance)."], "structure": {"cell": {"a": 6.194}, "sites": [["Ba", "4a", 0, 0, 0], ["F", "8c", 0.25, 0.25, 0.25]], "relaxed_in": "r²SCAN", "starting_structure": "a measured one from the Crystallography Open Database"}, "ground_state": {"method": "r²SCAN", "program": "dft", "energy_above_hull_meV_per_atom": 0, "band_gap_eV": 7.41, "magnetic_order": "none"}, "notes_on_the_results": {"notes": ["On 128 k-points, with the screening and the empty bands cut off at 100 eV, G₀W₀'s gap is an unconverged 9.72 eV. Extrapolating the mesh, from 64 and 128 points, changes that by −0.01 eV. Extrapolating the basis, by runs with harder PAW files and cutoffs of up to 600 eV on a coarser mesh, changes it by +0.74 eV. An edge lies between the mesh's points, where the correction is interpolated. The numerical error is about ±0.08 eV, mostly from the basis.", "Leaving out phonons usually makes so wide a gap wider than the real one, but G₀W₀ itself can fall short here, and the two errors then partly cancel: against measured gaps with the phonons' narrowing removed, G₀W₀ from r²SCAN was 0.3 eV too narrow in MgO and 0.9 in LiF.", "Spin–orbit coupling changes r²SCAN's gap by under 0.02 eV."]}, "run_times": {"this_property": ["G₀W₀@r²SCAN quasiparticle energies with their ground state, 6 runs (3 atoms): from 5 s (2×2×2 k-mesh, 147 bands, 100 eV screening cutoff) to 65 s (2×2×2 k-mesh, 1,995 bands, 600 eV screening cutoff) on 4 vCPUs (AMD EPYC), summing to 2.0 min.", "r²SCAN+SOC single point with band energies (3 atoms, 6×6×6 k-mesh, with a search for the band edges over many further k-points): 7 s on 4 vCPUs (AMD EPYC).", "r²SCAN single point with band energies (3 atoms, 6×6×6 k-mesh, bands at 2 k-points): 5 s on 4 vCPUs (AMD EPYC).", "Together these used 8.9 vCPU-minutes."]}}